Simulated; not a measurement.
{"formula": "Cs2MnO4", "space_group": "Pnma", "property": "Bader charges", "method": {"name": "r²SCAN+U (U = 1.7 eV on Mn), with Bader's analysis of the density", "program": "our DFT code", "known_error": "In our tests on over 100 crystals, our DFT code's and VASP's mean charges of an element differed by 0.01 e in the median, and by about 0.3 e at most, in perchlorates, where our DFT code's match a calculation with all the electrons."}, "notes": ["A Bader charge is not an oxidation state: in a salt it's usually smaller, and in an alloy it also counts how the atoms share the space.", "Our own script averages the atoms' charges, and gives any maximum of the density on a bond between two like atoms of a non-metal or metalloid to those atoms.", "The remaining notes are on the crystal's structure and ground state.", "In our tests on oxides, the gap in r²SCAN with a U missed measured ones by 0.5 eV on average, and was about as often too wide as too narrow.", "r²SCAN+U can choose the wrong magnetic order, or give one to a crystal that really has none."], "caution": "The crystal's structure or ground state is in some doubt; see the notes after the results.", "structure": {"cell": {"a": 8.427, "b": 6.303, "c": 11.138}, "sites": [["Cs", "4c", 0.0145, 0.25, 0.1938], ["Cs", "4c", 0.3325, 0.25, 0.9099], ["Mn", "4c", 0.2642, 0.25, 0.5807], ["O", "4c", 0.2079, 0.25, 0.4392], ["O", "4c", 0.4583, 0.25, 0.5855], ["O", "8d", 0.1929, 0.0386, 0.6478]], "relaxed_in": "r²SCAN+U (U = 1.7 eV on Mn)", "starting_structure": "a measured one from the Crystallography Open Database"}, "values": {"mean_charges_e": {"Cs": 0.89, "Mn": 1.99, "O": -0.95}, "mean_basin_volumes_Å3": {"Cs": 34.4, "Mn": 7.3, "O": 17.9}}, "ground_state": {"method": "r²SCAN+U", "program": "our DFT code", "energy_above_hull_meV_per_atom": 0, "magnetic_order": "ferromagnetic", "kind_of_order_is_decided_in_this_method": false}, "notes_on_the_results": {"notes": ["The remaining notes are on the crystal's structure and ground state.", "The magnetic order is undecided, since the lowest states are too close to rank with confidence.", "The gap depends on the order: in r²SCAN+U and on the same k-points, another state, with opposed spins and no net moment, has a gap that is 0.20 eV wider."]}, "run_times": {"this_property": ["Our DFT code, r²SCAN+U single point with Bader charges (28 atoms, 96 k-points, spin-polarised): 1.7 min on 16 vCPUs (AMD EPYC)."]}}